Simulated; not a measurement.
{"material": "amorphous SiO₂/largely crystalline HfO₂ with an oxide layer of 50% Nb and 50% Ti", "family": "dipole layers between amorphous silica and largely crystalline hafnia", "design": {"dopant": "Nb", "codopant": "Ti", "share": 50}, "added_cations_1e14_per_cm2": {"Nb": 3.63, "Ti": 3.63}, "method": "Learned potentials made this structure. NEP89 quenched the two films, and PET-MAD relaxed them, and then, with every mass set to 25 u, melted the middle of the stack at 5000 K, held it at 3200 K for 4.5 ps, cooled it to 1400 K in 9 ps and then to 100 K, and relaxed it. r²SCAN at 500 eV (PAW, Γ point, dipole correction) then relaxed it for up to 12 steps, towards 0.12 eV/Å. Atoms tagged 0 stayed where the potentials put them, and those tagged 2 moved as one body. The undoped stacks' and crystalline oxides' values were calculated beforehand in the DFT code, with the same PAW files. A threshold shift is the vacuum step of a blank, which is the same stack with a layer of HfO₂, less this stack's.", "check_against_measurements": "This method missed its check: for six elements, differences between mean shifts were 0.32 V off, where 0.25 was allowed and predicting no change gives 0.44. That supports a large change's direction, and not its size. The other quantities are unchecked. No measured shift was compared for Nb. Measured with Ti alone, in other stacks: about +0.25 V for 1 nm of its oxide (Maeng et al., Applied Physics Letters 96, 082905, 2010).", "limits": "There is no silicon channel, gate metal or fixed charge, and the layer was put at the interface by hand. The potentials have no explicit long-range electrostatics. PET-MAD's energies favour large dipoles more than r²SCAN's do, so it probably exaggerates differences between layers. The slab's free faces can set its gap. The melt's height is fixed by an assumed volume for each oxide, which the added thickness mostly repeats.", "note": "This is one small glass. Its step scatters from glass to glass by 0.6 to 1.2 V, depending on the layer, so only the mean of many is a prediction. A state's shares are as the DFT code divides it among the atoms, and another division would give other shares.", "zero_of_the_shifts": "The blank only adds HfO₂ to HfO₂, which should shift nothing, yet its vacuum step lies 0.26 ± 0.05 V from that of the stack with no layer, for an unknown cause. So the zero of these shifts is unsure by about that much, and those from the blank were mostly more negative than the measured ones. This layer's mean shift is negative from the blank and positive from the stack with no layer, so the calculation doesn't show which way it moves a threshold.", "threshold_shift_of_all_cells_V": {"mean": -0.101, "standard_error": 0.06, "cells": 127, "mean_from_the_stack_with_no_layer": 0.162}, "r2SCAN": {"vacuum_step_hafnia_less_silica_eV": -2.308, "slab_gap_eV": 3.027, "highest_filled_state_shares": {"O": 0.94, "Si": 0.01, "Hf": 0.05, "Nb": 0.0, "Ti": 0.0}, "lowest_empty_state_shares": {"O": 0.3, "Si": 0.0, "Hf": 0.07, "Nb": 0.56, "Ti": 0.06}, "threshold_shift_V": 0.517, "largest_force_left_eV_per_angstrom": 0.089, "dopants": {"Nb": {"effective_coordination_number": 4.89, "oxygen_bond_angstrom": 1.931, "share_of_its_oxygens_on_Si": 0.17, "share_of_its_oxygens_on_Hf": 0.44}, "Ti": {"effective_coordination_number": 4.22, "oxygen_bond_angstrom": 1.843, "share_of_its_oxygens_on_Si": 0.36, "share_of_its_oxygens_on_Hf": 0.21}}, "Si_O_Si_bridges": 43, "oxygens_on_one_Si": 10, "O_O_bonds": 0}, "structure_from_the_learned_potentials": {"cell_angstrom": [10.5, 10.5, 29.0], "elements": "O O Si O Si O Si O O O O Si O Si O O Si O O O O O O Si O O O O Si O O O Si Si Si O O Si O O Si O Si O O Si Si O O Si O Si Si O Si Si O O O O O O O O O O O Si O O Si Si Hf O O Hf O Hf Hf O O O O O O Hf O Hf O O O O O Hf Hf O Hf Hf O O Hf Hf O O Hf Hf Hf O O Hf O Hf O O O O O O Hf Hf O O O Hf O Hf O O O O O O O O O O O O Hf O O O Hf Hf O O O Nb O Nb Nb Ti O O O O Nb O Ti O Ti O Ti O O O O O O O", "tags": "11100011000100101010111111001111011110100100110001010000101110011011010122222211221222221121222212211121121121211122221212121121112111112112112111111111111111111111111111", "positions_angstrom": [[8.998, 4.716, 9.288], [3.25, 5.554, 9.692], [0.411, 5.585, 12.007], [10.055, 2.446, 8.803], [4.059, 4.326, 5.853], [10.076, 6.903, 7.644], [2.476, 6.77, 10.401], [4.725, 2.619, 15.108], [9.13, 8.247, 5.766], [6.52, 6.773, 7.607], [8.006, 0.011, 5.698], [4.842, 7.993, 11.127], [5.602, 4.932, 5.787], [1.937, 6.441, 5.545], [1.178, 7.207, 9.56], [5.473, 0.71, 6.435], [6.95, 6.216, 14.693], [7.048, 4.171, 7.839], [7.552, 6.734, 13.286], [9.766, 10.467, 7.551], [8.78, 0.298, 9.956], [5.855, 7.78, 9.921], [2.486, 9.924, 11.723], [2.992, 1.447, 9.306], [6.786, 5.042, 10.668], [9.759, 6.696, 11.923], [3.003, 5.303, 5.007], [2.064, 6.485, 7.17], [8.985, 9.251, 10.461], [7.787, 3.214, 12.651], [1.134, 4.39, 8.519], [5.202, 3.547, 12.321], [3.913, 1.186, 6.279], [8.852, 7.648, 12.916], [7.469, 4.195, 9.405], [3.588, 9.686, 16.523], [1.889, 6.29, 11.835], [9.46, 9.825, 6.061], [4.657, 6.798, 12.187], [7.665, 1.368, 7.892], [1.809, 9.397, 5.802], [8.296, 8.183, 9.417], [6.841, 5.403, 6.784], [6.835, 9.361, 7.811], [8.406, 8.889, 11.949], [10.386, 3.925, 9.432], [6.793, 7.977, 8.666], [0.389, 10.054, 5.277], [3.007, 0.001, 5.57], [3.959, 0.077, 11.66], [3.948, 2.685, 5.56], [2.752, 4.376, 8.725], [1.074, 7.456, 8.005], [0.328, 6.162, 5.24], [9.141, 1.09, 8.567], [9.542, 6.713, 6.118], [5.067, 9.415, 11.864], [3.537, 4.511, 7.333], [4.079, 1.18, 12.817], [4.16, 0.744, 10.182], [0.308, 4.299, 10.987], [3.166, 1.264, 7.725], [1.465, 8.93, 7.365], [1.563, 0.85, 9.781], [3.424, 8.043, 10.346], [2.218, 7.992, 5.04], [0.12, 9.298, 10.691], [6.623, 3.635, 11.566], [8.254, 5.712, 6.004], [3.098, 3.036, 9.561], [6.946, 0.243, 6.941], [1.107, 0.012, 11.117], [9.822, 8.778, 23.556], [2.818, 2.281, 21.987], [8.067, 4.685, 23.983], [8.07, 0.871, 22.468], [9.816, 2.283, 21.984], [4.569, 0.871, 22.471], [4.501, 4.96, 18.692], [8.046, 1.147, 20.315], [2.818, 7.529, 21.971], [1.07, 9.923, 23.988], [6.432, 5.811, 18.632], [8.073, 9.927, 23.989], [9.82, 5.002, 22.168], [6.32, 8.78, 23.56], [6.318, 10.256, 22.178], [1.071, 6.117, 22.451], [6.263, 0.487, 18.44], [1.557, 9.944, 14.146], [4.566, 9.926, 23.993], [7.778, 6.778, 15.935], [9.825, 7.529, 21.968], [2.82, 3.534, 23.569], [6.319, 3.538, 23.564], [8.067, 2.241, 23.94], [2.917, 2.375, 19.894], [9.818, 3.535, 23.566], [9.821, 10.256, 22.172], [8.192, 6.273, 20.344], [9.232, 8.096, 16.326], [8.187, 10.188, 18.591], [4.571, 2.239, 23.944], [5.659, 3.057, 18.025], [6.519, 7.588, 19.808], [1.07, 0.87, 22.466], [9.67, 2.429, 19.866], [1.062, 6.732, 20.127], [1.07, 7.481, 23.926], [9.604, 7.744, 19.864], [1.07, 4.679, 23.984], [1.162, 5.444, 18.218], [4.866, 8.659, 19.295], [9.789, 6.5, 18.054], [6.32, 5.002, 22.163], [8.072, 7.487, 23.922], [6.315, 2.282, 21.984], [2.821, 4.999, 22.17], [2.982, 7.7, 19.833], [8.07, 6.12, 22.449], [6.946, 4.566, 14.776], [4.571, 4.684, 23.985], [7.881, 4.145, 17.071], [2.819, 8.778, 23.559], [1.043, 1.508, 20.257], [4.255, 10.322, 18.291], [1.065, 2.236, 23.941], [4.654, 3.554, 20.188], [7.954, 8.965, 20.435], [3.141, 4.66, 13.971], [6.322, 7.532, 21.97], [4.57, 6.357, 20.333], [10.194, 4.187, 19.004], [9.71, 1.256, 18.295], [7.227, 2.061, 15.586], [7.883, 8.105, 18.274], [4.573, 7.486, 23.922], [2.502, 4.055, 18.89], [6.228, 2.18, 19.786], [2.82, 10.254, 22.175], [10.19, 3.039, 14.886], [4.483, 0.995, 20.268], [4.57, 6.118, 22.449], [0.968, 0.131, 17.976], [8.631, 9.885, 16.657], [2.433, 9.436, 19.066], [0.825, 8.703, 16.703], [8.426, 2.567, 14.33], [1.234, 4.962, 16.319], [5.946, 3.583, 16.191], [0.622, 1.07, 14.234], [1.336, 4.169, 14.714], [10.192, 9.419, 19.06], [0.892, 0.847, 16.13], [9.157, 0.906, 14.014], [0.402, 5.106, 13.541], [8.273, 5.077, 18.516], [2.032, 2.465, 14.079], [3.947, 2.833, 13.523], [4.727, 4.9, 16.652], [2.224, 8.968, 15.522], [2.973, 6.475, 18.265], [3.888, 6.38, 13.796], [5.377, 6.621, 14.744], [2.757, 7.486, 14.634], [7.083, 2.788, 10.192], [2.79, 1.285, 18.205], [7.848, 3.587, 19.717], [9.532, 8.1, 14.32], [0.544, 1.011, 12.253]]}, "structure_after_r2SCAN": {"cell_angstrom": [10.5, 10.5, 29.0], "elements": "O O Si O Si O Si O O O O Si O Si O O Si O O O O O O Si O O O O Si O O O Si Si Si O O Si O O Si O Si O O Si Si O O Si O Si Si O Si Si O O O O O O O O O O O Si O O Si Si Hf O O Hf O Hf Hf O O O O O O Hf O Hf O O O O O Hf Hf O Hf Hf O O Hf Hf O O Hf Hf Hf O O Hf O Hf O O O O O O Hf Hf O O O Hf O Hf O O O O O O O O O O O O Hf O O O Hf Hf O O O Nb O Nb Nb Ti O O O O Nb O Ti O Ti O Ti O O O O O O O", "tags": "11100011000100101010111111001111011110100100110001010000101110011011010122222211221222221121222212211121121121211122221212121121112111112112112111111111111111111111111111", "positions_angstrom": [[9.005, 4.705, 9.291], [3.261, 5.542, 9.691], [0.425, 5.572, 11.996], [10.055, 2.446, 8.803], [4.059, 4.326, 5.853], [10.076, 6.903, 7.644], [2.483, 6.754, 10.39], [4.744, 2.556, 15.076], [9.13, 8.247, 5.766], [6.52, 6.773, 7.607], [8.006, 0.011, 5.698], [4.857, 7.949, 11.122], [5.602, 4.932, 5.787], [1.937, 6.441, 5.545], [1.184, 7.189, 9.557], [5.473, 0.71, 6.435], [6.943, 6.184, 14.659], [7.048, 4.171, 7.839], [7.562, 6.718, 13.266], [9.766, 10.467, 7.551], [8.79, 0.304, 9.961], [5.872, 7.742, 9.924], [2.504, 9.886, 11.689], [3.019, 1.443, 9.304], [6.814, 5.017, 10.685], [9.774, 6.681, 11.904], [3.003, 5.303, 5.007], [2.064, 6.485, 7.17], [8.997, 9.252, 10.45], [7.806, 3.137, 12.616], [1.151, 4.373, 8.528], [5.222, 3.516, 12.316], [3.913, 1.186, 6.279], [8.867, 7.625, 12.895], [7.476, 4.179, 9.402], [3.627, 9.564, 16.501], [1.901, 6.272, 11.825], [9.46, 9.825, 6.061], [4.672, 6.75, 12.176], [7.665, 1.368, 7.892], [1.809, 9.397, 5.802], [8.298, 8.188, 9.416], [6.841, 5.403, 6.784], [6.835, 9.361, 7.811], [8.44, 8.888, 11.95], [10.395, 3.915, 9.432], [6.793, 7.977, 8.666], [0.389, 10.054, 5.277], [3.007, 0.001, 5.57], [3.976, 0.035, 11.635], [3.948, 2.685, 5.56], [2.768, 4.359, 8.728], [1.074, 7.456, 8.005], [0.328, 6.162, 5.24], [9.141, 1.09, 8.567], [9.542, 6.713, 6.118], [5.081, 9.374, 11.857], [3.537, 4.511, 7.333], [4.096, 1.132, 12.799], [4.182, 0.712, 10.165], [0.318, 4.279, 10.992], [3.166, 1.264, 7.725], [1.465, 8.93, 7.365], [1.583, 0.874, 9.795], [3.442, 8.018, 10.34], [2.218, 7.992, 5.04], [0.134, 9.291, 10.648], [6.638, 3.597, 11.55], [8.254, 5.712, 6.004], [3.139, 3.029, 9.569], [6.946, 0.243, 6.941], [1.13, -0.012, 11.093], [9.809, 8.675, 23.526], [2.805, 2.177, 21.957], [8.054, 4.581, 23.952], [8.058, 0.767, 22.437], [9.804, 2.18, 21.954], [4.556, 0.767, 22.44], [4.502, 4.851, 18.656], [8.049, 1.041, 20.293], [2.806, 7.425, 21.941], [1.057, 9.819, 23.958], [6.431, 5.719, 18.624], [8.06, 9.824, 23.958], [9.808, 4.898, 22.138], [6.308, 8.676, 23.53], [6.306, 10.152, 22.148], [1.059, 6.013, 22.42], [6.267, 0.373, 18.43], [1.664, 9.908, 14.129], [4.554, 9.823, 23.963], [7.779, 6.724, 15.907], [9.812, 7.426, 21.938], [2.808, 3.431, 23.539], [6.307, 3.434, 23.534], [8.055, 2.138, 23.91], [2.912, 2.256, 19.86], [9.806, 3.432, 23.536], [9.809, 10.152, 22.142], [8.192, 6.16, 20.321], [9.256, 8.003, 16.301], [8.194, 10.086, 18.578], [4.558, 2.136, 23.914], [5.675, 2.948, 17.976], [6.511, 7.482, 19.782], [1.057, 0.766, 22.436], [9.666, 2.322, 19.838], [1.058, 6.618, 20.108], [1.057, 7.377, 23.896], [9.6, 7.64, 19.838], [1.058, 4.575, 23.954], [1.169, 5.327, 18.207], [4.855, 8.538, 19.267], [9.807, 6.392, 18.014], [6.307, 4.899, 22.132], [8.06, 7.383, 23.892], [6.302, 2.178, 21.954], [2.809, 4.896, 22.14], [2.981, 7.588, 19.802], [8.058, 6.016, 22.418], [6.918, 4.536, 14.723], [4.559, 4.58, 23.954], [7.873, 4.112, 17.019], [2.807, 8.674, 23.528], [1.038, 1.395, 20.233], [4.262, 10.204, 18.264], [1.053, 2.132, 23.911], [4.659, 3.437, 20.146], [7.946, 8.856, 20.416], [3.156, 4.601, 13.952], [6.309, 7.429, 21.94], [4.559, 6.243, 20.308], [10.185, 4.091, 18.997], [9.71, 1.152, 18.276], [7.266, 2.01, 15.563], [7.914, 7.989, 18.274], [4.561, 7.382, 23.892], [2.506, 3.943, 18.873], [6.225, 2.074, 19.745], [2.807, 10.15, 22.145], [10.195, 2.98, 14.822], [4.479, 0.885, 20.242], [4.558, 6.015, 22.419], [0.973, 0.016, 17.957], [8.637, 9.775, 16.652], [2.446, 9.333, 19.05], [0.854, 8.629, 16.696], [8.451, 2.454, 14.272], [1.263, 4.829, 16.32], [5.969, 3.521, 16.148], [0.659, 1.0, 14.225], [1.35, 4.111, 14.676], [10.2, 9.31, 19.05], [0.889, 0.75, 16.121], [9.198, 0.793, 14.015], [0.417, 5.096, 13.536], [8.282, 4.986, 18.491], [2.056, 2.412, 14.084], [3.964, 2.789, 13.496], [4.758, 4.845, 16.625], [2.25, 8.887, 15.5], [2.967, 6.369, 18.238], [3.901, 6.321, 13.779], [5.378, 6.616, 14.737], [2.727, 7.383, 14.614], [7.07, 2.763, 10.165], [2.803, 1.17, 18.172], [7.847, 3.465, 19.656], [9.564, 8.05, 14.302], [0.565, 0.954, 12.261]]}, "run_times": ["melt and quench of 2 cells with the learned potential PET-MAD, 64 runs (170 atoms): 3,146 to 6,176 s each on 4 vCPUs (AMD EPYC, Intel Xeon).", "r²SCAN relaxation, 128 runs (170 atoms): 121 to 944 s each on 16 vCPUs (AMD EPYC, Intel Xeon).", "HSE06 single point, 4 runs (170 atoms): 525 to 1,645 s each on 16 vCPUs (AMD EPYC, Intel Xeon)."]}